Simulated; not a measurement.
{"formula": "CaNb2O6", "space_group": "P-31m", "property": "effective masses", "method": {"name": "r²SCAN without spin–orbit coupling or phonons, as the bare bands' conductivity masses, averaged over each edge's carriers at 300 K", "program": "The DFT code and BoltzTraP2 26.3.1"}, "notes": ["A carrier's mass is the harmonic mean over directions.", "The distance to the next band is the least at one k-point, among the states within 0.1 eV of the edge.", "The remaining notes are on the crystal's structure and ground state.", "In a wide-gap oxide of Ti, V, Nb, Ta, Mo or W, the gap in r²SCAN is typically 0 to 15% below the measured edge of absorption, by our tests."], "caution": "Some of these results are doubtful; see the notes after them.", "values": {"electron_mass_mₑ": 6.3, "electron_masses_by_direction_mₑ": {"in the ab plane": 6.0, "along c": 6.9}, "electron_density_of_states_mass_mₑ": 10, "effective_density_of_conduction_states_at_300_K_per_cm3": 8.1e+20, "conduction_bottom_at": "M", "distance_to_the_next_conduction_band_eV": 0.06, "hole_mass_mₑ": 3.5, "hole_masses_by_direction_mₑ": {"in the ab plane": 3.5, "along c": 3.5}, "hole_density_of_states_mass_mₑ": 9.4, "effective_density_of_valence_states_at_300_K_per_cm3": 7.2e+20, "valence_top_at": "M", "distance_to_the_next_valence_band_eV": 0.0}, "structure": {"cell": {"a": 5.276, "c": 4.953}, "sites": [["Ca", "1a", 0, 0, 0], ["Nb", "2d", "1/3", "2/3", 0.5], ["O", "6k", 0.3695, 0, 0.2829]], "relaxed_in": "r²SCAN", "starting_structure": "a calculated one from the Open Quantum Materials Database"}, "ground_state": {"method": "r²SCAN", "program": "dft", "energy_above_hull_meV_per_atom": 47, "magnetic_order": "none"}, "notes_on_the_results": {"notes": ["The remaining notes are on the crystal's structure and ground state.", "The crystal lies 47 meV per atom above another structure of this formula, a measured one (COD 9000191) in space group Pbcn."], "on_the_method": {"known_error": "We have no test on bands as narrow as its electrons' and holes', whose masses depend strongly on the functional, and whose real carriers often hop as small polarons."}}, "run_times": {"this_property": ["r²SCAN single point with band energies, 3 runs (9 atoms, 96 k-points): from 4 s (bands at 1 k-point) to 9 s (bands at 70 k-points) on 4 vCPUs (Intel Xeon), summing to 21 s.", "r²SCAN single point with band energies, 3 runs (9 atoms, 96 k-points): from 7 s (bands at 320 k-points) to 10 s (bands at 288 k-points) on 16 vCPUs, summing to 26 s.", "BoltzTraP2, band interpolation and Boltzmann transport (9 atoms, 9 bands, 380 irreducible k-points): 12 s on 4 vCPUs (AMD EPYC).", "Together these used 9.1 vCPU-minutes."]}}